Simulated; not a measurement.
{"title": "Diffusion of Zr through NbB₂, by Nb vacancies", "series": ["Guests in NbB₂, on the Nb site", "Zr in conducting borides, oxides and phosphides, on a metal's site"], "method": "Plane-wave PAW DFT in our DFT code, in a neutral periodic cell of the ideal crystal, of fixed size, at 0 K, with no zero-point energy or spin–orbit coupling. The learned potential PET-OMat-S 1.0 proposed starting structures, and gives none of the values. r²SCAN relaxed them with quicker settings: a 2×2×2 k-mesh, a smearing of 0.2 eV, coarser grids, larger cores for a host's late metals, and plane waves that fade out around 390 eV. r²SCAN's energies are single points at those structures, on a 6×6×5 mesh (interpolated from a coarser one) with that cutoff at 390 eV and a search for lower electronic and magnetic states, and are extrapolated from a smearing of 0.1 eV to none. PBEsol, RPBE and optB86b-vdW gave single points on the coarse mesh, with spin only where r²SCAN has moments and with those structures stretched to each one's own lattice, and take r²SCAN's correction for the mesh.", "search": "The potential found 6 forms and tried 35 paths between them. r²SCAN then made 7 relaxations, screened the saddles that could matter by single points, and made 3 climbing-image elastic bands, from bent starts. No saddle's vibrations were calculated. The search allows one vacancy, within 5.6 Å of the guest, and at most one host atom on a wrong site, so it leaves out clusters of vacancies. This is diffusion through the perfect lattice, while in a real film grain boundaries are often much faster.", "definitions": "The migration barrier is the highest saddle of the lowest path found on which the guest can travel without end, over the defect's lowest form. The pair has to travel as a whole, so the vacancy must also get round the guest, or leave it and come back. A binding energy is positive where the two attract. The activation energies are the highest saddle over the lone guest on its site, with and without the cost of making the vacancy, and hold at low temperature while few guests are paired. But where a vacancy costs less than the binding energy, most guests on these sites are paired in equilibrium, so the one with equilibrium vacancies counts from the pair, and equals the migration barrier. Clusters aren't allowed for. A guest that prefers another sort of site has to pay that difference too. A removed host atom joins its own pure element (body-centred cubic Nb; α-rhombohedral B), so energies for different sites aren't for one equilibrium. A relaxation volume is by how much the defect would swell the crystal at a fixed shape (which the bulk modulus also assumes), and directions are on the conventional cell's three axes.", "known_errors": "Against measurements, the main method's activation energies with equilibrium vacancies, taken at a pure element's chemical potential or midway between the two and not at these records' narrower limits, were 51% off on average (2.25 eV, and at worst 101% too high, for Mo in MoSi₂) for 10 cases in TiC, ZrC, NbC, NiAl, MoSi₂, TiSi₂, CoSi₂ and TiN, and 9 were too high. That misses our mark for the values. The other functionals erred alike. The cell's size and the search's limits explain a part. The rest, which wasn't tested, is probably that real samples are off stoichiometry, and diffuse by clusters of defects or along boundaries. So diffusion in a real film may be many decades faster. The barrier wasn't checked apart from the other terms. In tests, a final mesh 1.6 times as dense moved 9 barriers by 0.01 eV on average (0.4% of their size, and 0.03 eV at most), and 21 vacancies' formation energies by 0.03 eV on average (1.4% of their size, and 0.13 eV at most). Cells of twice the size moved 14 barriers by 0.09 eV on average (3.0% of their size, and 0.39 eV at most), and 12 vacancies' formation energies by 0.07 eV on average (2.3% of their size, and 0.29 eV at most). VASP in our DFT code's place moved 7 barriers by 0.01 eV on average (0.3% of their size, and 0.02 eV at most), and 4 vacancies' formation energies by 0.01 eV on average (0.3% of their size, and 0.02 eV at most). The search can miss a lower path or form. Of 53 routes that a test searched again, twice as hard and with other potentials, 4 ended with a saddle or a resting form over 0.1 eV lower, and 2 with one that much higher, by up to 23% of the barrier. Binding energies are less sure in proportion. The denser mesh moved 7 of them by 0.03 eV on average (9% of their size, and 0.06 eV at most), and the larger cells moved 10 by 0.04 eV (10%, and 0.14 eV at most).", "host": {"name": "NbB₂", "structure": "AlB₂ type", "space_group": "P6/mmm (191)", "r²SCAN lattice constants, Å": [3.102, 3.102, 3.324], "r²SCAN bulk modulus, GPa": 297, "supercell": "192 sites, at least 12.41 Å from their images", "formation energy, eV per atom": {"r²SCAN": -0.75, "PBEsol": -0.79, "RPBE": -0.71, "optB86b-vdW": -0.74}, "r²SCAN mean Bader charges, e": {"Nb": 1.42, "B": -0.71}}, "values": {"migration barrier, eV": {"r²SCAN": 6.1, "PBEsol": 6.34, "RPBE": 5.94, "optB86b-vdW": 6.07}, "vacancy's formation energy, eV": {"against pure Nb": {"r²SCAN": 1.35, "PBEsol": 1.87, "RPBE": 1.36, "optB86b-vdW": 1.57}}, "binding energy of the lowest pair, eV": {"r²SCAN": 0.02, "PBEsol": 0.02, "RPBE": 0.02, "optB86b-vdW": 0.02}, "activation energy at a fixed concentration of vacancies, eV": {"r²SCAN": 6.08, "PBEsol": 6.33, "RPBE": 5.92, "optB86b-vdW": 6.06}, "r²SCAN binding energy of a pair 5.37 Å apart, eV": 0.02, "the path's highest hop that moves the guest": {"in which": "the guest moves 3.06 Å", "its top over the lowest pair, eV": {"r²SCAN": 6.1, "PBEsol": 6.34, "RPBE": 5.94, "optB86b-vdW": 6.07}}, "directions": "That barrier is for travel within the (0 0 1) plane or any equivalent. A vacancy that goes further than 5.6 Å from the guest wasn't tried, and might open more directions at that barrier.", "migration barrier in all three dimensions (an upper bound), eV": {"r²SCAN": 9.41, "PBEsol": 9.7, "RPBE": 9.03, "optB86b-vdW": 9.38}, "agreement": "r²SCAN, PBEsol, RPBE and optB86b-vdW put the migration barrier from 5.94 to 6.34 eV, a spread of 7% of r²SCAN's value."}, "rates": {"about": "Each is log₁₀ of a rate in s⁻¹, as ν exp(−E/kT) with that functional's energy. ν is 5.8 THz, the frequency in a sine-shaped well of the limiting hop's r²SCAN height, length and mass. That leaves out the entropy and the number of equivalent hops, which can add two or more decades, and an error of 0.1 eV is 0.75 decades at 400 °C.", "one pair's passages over the highest saddle": {"100 °C": {"r²SCAN": -69.6, "PBEsol": -72.9, "RPBE": -67.5, "optB86b-vdW": -69.3}, "400 °C": {"r²SCAN": -32.9, "PBEsol": -34.7, "RPBE": -31.7, "optB86b-vdW": -32.7}, "800 °C": {"r²SCAN": -15.9, "PBEsol": -17.0, "RPBE": -15.1, "optB86b-vdW": -15.8}}}, "the lowest form, in r²SCAN": {"form": "The guest is on a site of Nb, 0.0 Å from its centre. Empty site: Nb (5.4 Å from the guest).", "guest's nearest atoms' distances, Å": {"B": [2.46, 2.46, 2.46, 2.46, 2.46, 2.46, 2.46, 2.46, 2.46, 2.46, 2.47, 2.47], "Nb": [3.11, 3.11, 3.12, 3.12, 3.12, 3.12]}, "guest's Bader charge, e": 1.67, "guest's Bader volume, Å³": 10.9, "guest's moment, μB": 0.0, "relaxation volume, Å³": -1.8, "atoms around the guest (x y z from it, Å)": "B -1.56 -0.90 -1.68; B 1.56 -0.90 -1.68; B 1.56 -0.90 1.68; B -1.56 -0.90 1.68; B -1.56 0.90 -1.68; B 1.56 0.90 -1.68; B -1.56 0.90 1.68; B 1.56 0.90 1.68; B 0.00 1.81 1.68; B 0.00 1.81 -1.68; B 0.00 -1.81 -1.67; B 0.00 -1.81 1.67; Nb 3.11 0.00 0.00; Nb -3.11 0.00 0.00; Nb 1.55 -2.70 0.00; Nb -1.55 -2.70 0.00; Nb 1.56 2.70 0.00; Nb -1.56 2.70 0.00; Nb 0.00 -0.01 -3.34; Nb 0.00 -0.01 3.34"}, "the highest saddle, in r²SCAN": {"on a hop in which": "the guest moves 3.06 Å", "guest's nearest atoms' distances, Å": {"B": [2.19, 2.19, 2.19, 2.19], "Nb": [2.79, 2.8]}, "guest's Bader charge, e": 1.58, "guest's Bader volume, Å³": 12.8, "guest's moment, μB": 0.0, "relaxation volume, Å³": 4.3, "atoms around the guest (x y z from it, Å)": "B -0.84 -0.48 1.96; B 0.85 0.49 1.96; B -0.84 -0.48 -1.97; B 0.85 0.49 -1.96; Nb -2.41 -1.39 -0.01; Nb 2.42 1.40 -0.01; B -0.75 -2.20 1.64; B -2.28 0.45 1.64; B -2.28 0.45 -1.65; B -0.75 -2.20 -1.66; B 2.29 -0.44 1.64; B 0.76 2.21 1.64; B 2.29 -0.44 -1.65; B 0.76 2.21 -1.66"}, "path": {"about": "Energies here are r²SCAN's with the quicker settings, over form A, which is the lowest with the final ones. These hops can be repeated without end, and each round advances the guest by 1.55 Å along [1 0 0] on average.", "forms": {"A": {"energy, eV": 0.0, "form": "The guest is on a site of Nb, 0.0 Å from its centre. Empty site: Nb (5.4 Å from the guest)."}, "B": {"energy, eV": 0.15, "form": "The guest is on a site of Nb, 0.02 Å from its centre. Empty site: Nb (3.1 Å from the guest)."}}, "hops": [{"from": "A", "to": "B", "in which": "an atom of Nb moves 3.07 Å", "top, eV": 5.85}, {"from": "B", "to": "B", "in which": "the guest moves 3.06 Å", "top, eV": 6.07}, {"from": "B", "to": "A", "in which": "an atom of Nb moves 3.07 Å", "top, eV": 5.85}]}, "notes_on_the_results": {"doubts": ["In r²SCAN this ideal crystal would gain by forming vacancies at any chemical potentials, so a real one probably differs from it, and nothing is given for an equilibrium."]}, "run_times": ["r²SCAN relaxation of the perfect supercell, in our DFT code (192 atoms): 84 s on 16 vCPUs (AMD EPYC).", "r²SCAN single points at the full cutoff, on the fine mesh with a search for lower electronic states, and on the coarse mesh, in our DFT code, 2 runs (191 to 192 atoms): 730 to 821 s each on 16 vCPUs (AMD EPYC).", "single points in PBEsol, RPBE, optB86b-vdW, in our DFT code, 2 runs (191 to 192 atoms): 158 to 238 s each on 8 vCPUs (AMD EPYC).", "relaxations of a reference crystal or molecule in each functional, in our DFT code, 8 runs (1 to 36 atoms): 5 to 49 s each on 8 vCPUs (AMD EPYC).", "a search for forms and paths with the learned potential PET-OMat-S 1.0, which only proposes structures (191 atoms): 1,494 s on 8 vCPUs (AMD EPYC).", "a stretch of the search for the lowest path, which is many r²SCAN relaxations and elastic bands, in our DFT code (191 atoms): 109 s on one H100.", "r²SCAN single points at the full cutoff, on the fine mesh with a search for lower electronic states, and on the coarse mesh, in our DFT code, 6 runs (191 to 192 atoms): 34 to 60 s each on one H100.", "single points in PBEsol, RPBE, optB86b-vdW, in our DFT code, 2 runs (191 to 192 atoms): 13 to 50 s each on one H100.", "a search for single sites' forms with the learned potential PET-OMat-S 1.0, which only proposes structures, 2 runs (191 to 192 atoms): 61 to 722 s each on 4 vCPUs (AMD EPYC, Intel Xeon).", "r²SCAN relaxations of one site, in our DFT code, 2 runs (191 to 192 atoms): 99 to 143 s each on 8 vCPUs (AMD EPYC, AMD EPYC 9755)."]}